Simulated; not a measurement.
{"formula": "NbSe2", "space_group": "P-3m1", "property": "one free layer's structure and bands, and the energy to peel it off the crystal", "method": {"name": "r²SCAN+rVV10", "program": "dft", "known_error": "Layers with moments or a Hubbard U are all but untested against measurement, and in our tests of r²SCAN+rVV10 on others its exfoliation energies lay within the wide scatter of measurements for three crystals and 35% under the one measurement for a fourth, and of gapless layers only graphene has been compared, whose work function it put 0.3 eV too low."}, "notes": ["The layer's values leave out spin–orbit coupling.", "r²SCAN can give a metal moments that the real one lacks, so the layer's may be false, and so may the bands that it has with them.", "The shortest contact between the crystal's layers is Se–Se.", "The layer was relaxed with about 14 Å of vacuum between its images, keeping its symmetry, and wasn't tested for distortions or unstable vibrations. Its cell is converged to about 0.3% by its stress, with any steps made between relaxations in fixed cells.", "The space group and the ground state are the bulk crystal's, as are the sizes of the errors in the later notes, though their warnings about the method hold for the layer too."], "caution": "Some of these results are doubtful; see the notes after them.", "structure": {"free_layer": {"layer_group_in_its_standard_setting": "p-3m1", "cell": {"a": 3.494, "b": 3.494, "gamma": 120.0}, "columns": ["element", "x", "y", "height_Å", "moment_within_its_sphere_μB"], "atoms": [["Nb", 0.0, 0.0, 0.0, 0.3], ["Se", 0.3333, 0.6667, -1.645, -0.01], ["Se", 0.6667, 0.3333, 1.645, -0.01]], "relaxed_in": "r²SCAN+rVV10"}, "bulk_crystal": {"cell": {"a": 3.486, "c": 6.28}, "sites": [["Nb", "1a", 0, 0, 0], ["Se", "2d", "1/3", "2/3", 0.2626]], "relaxed_in": "r²SCAN+rVV10", "starting_structure": "a calculated one from the Materials Project"}}, "values": {"exfoliation_energy_meV_per_Å2": 24.7, "exfoliation_energy_meV_per_atom": 87, "layer_band_gap_eV": 0.0, "layer_states_at_fermi_level_per_eV_per_atom": 0.47, "layer_work_function_eV": 5.1, "layer_magnetic_order": "ferromagnetic", "layer_net_moment_μB_per_formula_unit": 0.43, "layer_thickness_between_outermost_nuclei_Å": 3.29, "layer_strain_when_freed_percent": 0.2, "layer_spacing_in_the_crystal_Å": 6.28, "shortest_contact_between_layers_Å": 3.6}, "ground_state": {"method": "r²SCAN+rVV10", "program": "dft", "energy_above_hull_meV_per_atom": 46, "magnetic_order": "none"}, "notes_on_the_results": {"notes": ["Unlike the crystal, the free layer has moments, from a start with parallel spins, which alone was tried.", "The remaining notes are on the crystal's structure and ground state.", "The crystal lies 46 meV per atom above another structure of this formula, a measured one (COD 1539310) in space group P6_3/mmc."]}, "run_times": {"this_property": ["r²SCAN+rVV10 single point, 8 runs (3 atoms): from 6 s (256 k-points, cell with vacuum) to 23 s (256 k-points, spin-polarised, cell with vacuum) on 4 vCPUs (AMD EPYC), summing to 2.3 min.", "r²SCAN+rVV10 single point (3 atoms, 2,816 k-points): 13 s on 16 vCPUs (AMD EPYC).", "r²SCAN+rVV10 relaxation in a fixed cell, 3 runs (3 atoms, 256 k-points, spin-polarised, cell with vacuum): from 7 s (2 steps) to 18 s (3 steps) on 16 vCPUs (AMD EPYC), summing to 42 s.", "r²SCAN+rVV10 single point with band energies (3 atoms, 256 k-points, bands at 168 k-points, spin-polarised, cell with vacuum): 11 s on 16 vCPUs (AMD EPYC).", "Together these used 27 vCPU-minutes."]}}